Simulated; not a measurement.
{"formula": "Y2MgSn2", "space_group": "P4/mbm", "property": "electric field gradients and quadrupole couplings", "method": {"name": "r²SCAN", "program": "dft", "known_error": "In our tests on 74 crystals, 83 quadrupole couplings of various elements lay typically 10% from the measured ones, and within 25% four times in five, though small ones can be far off."}, "notes": ["The gradients are for atoms at rest. Vzz is the tensor's principal value of largest size. A coupling is the size of eQVzz/h, for the isotope's tabulated quadrupole moment Q (Stone, IAEA, INDC(NDS)-0833, 2021).", "Spin–orbit coupling is left out, which can move the gradients at and beside Sn. In our tests it moved some heavy elements' by next to nothing, and Bi's in Bi₂Se₃ by over half."], "caution": "Some of these results are doubtful; see the notes after them.", "structure": {"cell": {"a": 7.662, "c": 4.502}, "sites": [["Y", "4g", 0.1749, 0.6749, 0], ["Mg", "2b", 0, 0, 0.5], ["Sn", "4h", 0.3691, 0.8691, 0.5]], "relaxed_in": "r²SCAN", "starting_structure": "a calculated one, made by putting other elements into a structure from the Materials Project or the Crystallography Open Database and relaxing it with the learned potential PET-OMat"}, "values": {"sites": {"Y": {"Vzz_1e21_V_per_m2": 2.77, "asymmetry": 0.89}, "Mg": {"Vzz_1e21_V_per_m2": -0.1, "asymmetry": 0.0, "Vzz_axis": "along c", "isotope": "25Mg", "quadrupole_coupling_size_MHz": 0.459, "highest_NQR_line_MHz": 0.138}, "Sn": {"Vzz_1e21_V_per_m2": 14.8, "asymmetry": 0.89}}}, "ground_state": {"method": "r²SCAN", "program": "dft", "energy_above_hull_meV_per_atom": 15, "magnetic_order": "none"}, "notes_on_the_results": {"notes": ["At Mg, a coarser mesh of k-points changes the gradient by 7%.", "At Y and Sn, a coarser mesh of k-points may change the gradient by up to a quarter, or by 0.04 × 10²¹ V/m² where it is small.", "Where the asymmetry is near 1, Vzz's sign and axis say little."]}, "run_times": {"this_property": ["r²SCAN single point with electric field gradients (10 atoms, 1,536 k-points): 17 s on 16 vCPUs (AMD EPYC).", "r²SCAN single point with electric field gradients (10 atoms, 686 k-points): 28 s on 4 vCPUs (AMD EPYC).", "Together these used 6.4 vCPU-minutes."]}}